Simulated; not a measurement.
{"formula": "Na3Y3NpS8", "space_group": "R-3m", "property": "altermagnetism and spin splitting", "method": {"name": "r²SCAN", "program": "dft", "known_error": "Its classing of a given order agreed with a second analysis for all 137 antiferromagnets in our tests, so it is as sure as the calculated order and structure."}, "notes": ["These values belong to the calculated collinear order, which may well not be the real one, and another order would have others.", "The values leave out spin–orbit coupling.", "The remaining notes are on the crystal's structure and ground state.", "A partly filled 5f shell has several states in r²SCAN, and a calculation can end in one that is up to 0.1 eV per atom above the lowest, with another gap and another ranking of the magnetic orders.", "The moments on neptunium are the spins alone, without the orbital moment, which opposes the spin and is usually as large or larger. The real moments on neptunium, and their order, may be quite different, or they may vanish.", "r²SCAN puts the filled 5f levels of neptunium too high and the empty ones too low, so the real gap may be much wider than r²SCAN's.", "With spin–orbit coupling a gap in r²SCAN is usually too narrow, so it needn't be nearer the real one than the gap without.", "r²SCAN can choose the wrong magnetic order, or give one to a crystal that really has none."], "structure": {"cell": {"a": 7.976, "c": 19.901}, "sites": [["Na", "9d", 0.5, 0, 0.5], ["Y", "9e", 0.5, 0, 0], ["Np", "3a", 0, 0, 0], ["S", "6c", 0, 0, 0.2574], ["S", "18h", 0.164, 0.836, 0.0741]], "relaxed_in": "r²SCAN", "starting_structure": "a calculated one from the Alexandria database"}, "values": {"is_altermagnet": false, "largest_spin_moment_within_a_sphere_μB": 2.93}, "ground_state": {"method": "r²SCAN", "program": "dft", "energy_above_hull_meV_per_atom": 14, "magnetic_order": "antiferromagnetic"}, "notes_on_the_results": {"notes": ["In the calculated order, spins are opposed in 2/3 of the Np–Np pairs at 7.98 Å and in 2/3 at 8.08 Å. The real crystal's pattern can be another.", "It isn't an altermagnet, since a translation takes one spin's atoms to the other's, which makes the two spins' bands the same at every k-point. None of the orders that were searched is one."]}}